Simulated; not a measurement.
{"formula": "CsRbSeO3", "space_group": "P-3m1", "property": "orbital make-up of the electronic states", "method": {"name": "r²SCAN, with Löwdin's projections of the states", "program": "our DFT code", "known_error": "In our tests on 61 crystals, our DFT code and VASP agreed within 0.05 eV on a centre and 1 point on a share nine times in ten, but another choice of orbitals often changes a share by 10 to 60% of itself, and typically moves a centre by 0.1 eV, or by 0.3 for an early metal's d and 0.7 for a metal's p."}, "notes": ["Our DFT code projects the states on free atoms' orbitals, made orthogonal by Löwdin's method, and our own script averages over energy, so counts and shares are approximate.", "A shell's centre is the mean energy of the middle 80% of its filled states, over all its element's atoms, and its marks are the means around their 10% and 90% points. Its count includes its share of the bonds, so a formally empty shell has one too.", "What a shell has below the lowest energy that is counted, as in the 2s bands of N, O and F, is left out, so its count can be short.", "Energies are from the valence-band top, and states are counted down to −12 eV, or −17 for Cs 5p and Rb 4p. A shell may have gaps between its marks, so its centre is a mean and needn't be a level. Weight in a distant band can pull a mark far out, and the centre too.", "The shares of the highest filled and the lowest empty state are means over any states that are degenerate with them. Those within 0.3 eV can differ, since a flatter band nearby can outweigh that state.", "The empty d shell of Cs isn't projected on, so the other atoms' shares take in part of that weight.", "These states are calculated without spin–orbit coupling, which would split Cs 5p, Rb 4p and Se 4p.", "The remaining notes are on the crystal's structure and ground state.", "The gap in r²SCAN is typically 20 to 30% too narrow, by our tests."], "caution": "Some of these results are doubtful; see the notes after them.", "structure": {"cell": {"a": 6.433, "c": 7.61}, "sites": [["Cs", "2d", "1/3", "2/3", 0.156], ["Rb", "1a", 0, 0, 0], ["Rb", "1b", 0, 0, 0.5], ["Se", "2d", "1/3", "2/3", 0.6721], ["O", "6i", 0.1952, 0.8048, 0.7662]], "relaxed_in": "r²SCAN", "starting_structure": "a calculated one from the Open Quantum Materials Database"}, "values": {"filled_shells": {"Cs 5p": {"electrons_per_atom": 6.0, "centre_eV": -6.96, "lower_mark_eV": -7.1, "upper_mark_eV": -6.5}, "Rb 4p": {"electrons_per_atom": 6.0, "centre_eV": -9.24, "lower_mark_eV": -9.6, "upper_mark_eV": -8.8}, "Se 4p": {"electrons_per_atom": 2.2, "centre_eV": -4.37, "lower_mark_eV": -6.0, "upper_mark_eV": -1.5}, "O 2p": {"electrons_per_atom": 5.0, "centre_eV": -1.97, "lower_mark_eV": -5.3, "upper_mark_eV": -0.4}}, "shares_within_0.3_eV_of_the_valence_band_top_percent": {"O 2p": 72, "Se 4p": 12, "the rest": 17}, "shares_within_0.3_eV_of_the_conduction_band_bottom_percent": {"Se 4p": 34, "O 2p": 20, "the rest": 46}, "shares_of_the_highest_filled_state_percent": {"O 2p": 71, "Se 4p": 13, "the rest": 16}, "shares_of_the_lowest_empty_state_percent": {"Se 4p": 30, "O 2p": 19, "the rest": 50}}, "ground_state": {"method": "r²SCAN", "program": "our DFT code", "energy_above_hull_meV_per_atom": 0, "magnetic_order": "none"}, "notes_on_the_results": {"notes": ["The highest energy at which Cs 5p holds most of the states is −6.75 eV, and the next band begins 1.80 eV above that. The highest energy at which Rb 4p holds most of the states is −8.75 eV, and the next band begins 1.50 eV above that.", "The rest of the states lies in shells that aren't named, such as most elements' outer s, or in no orbital, as between the atoms. At the conduction-band bottom it is so large that the named shells are a poor description. Most metals' empty p shells aren't projected on, so their neighbours' counts and shares take in part of that weight.", "The remaining notes are on the crystal's structure and ground state.", "The crystal's relaxation began in space group P321 with 12 atoms in the primitive cell, and ended within 0.03 Å of the higher symmetry of space group P-3m1."]}, "run_times": {"this_property": ["Our DFT code, r²SCAN single point with density of states (12 atoms, 100 k-points, 800-point k-mesh for the density of states): 16 s on 16 vCPUs (Intel Xeon)."]}}